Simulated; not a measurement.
{"property": "capture of carriers at a defect's level", "host": "4H-SiC", "formula": "SiC", "space_group": "P6_3mc", "defect": "a vacancy of C next to an interstitial H", "symbol": "v_C–H_i", "level": "(+1/0)", "lies_on": "the quasi-cubic site of C", "series": ["Capture at the levels of v_C–H_i in 4H-SiC", "Capture at the (+1/0) level of v_C in 4H-SiC, alone and with a neighbouring defect", "Capture at the (+1/0) level of H_i in 4H-SiC, alone and with a neighbouring defect"], "method": "Every value is calculated by DFT, and not measured, in our plane-wave PAW DFT code. Each is under its method's name: the screened hybrid HSE06; DD-r²SCAN, which is r²SCAN with a share of 1/ε∞ = 0.151 of unscreened exact exchange; the middle-range hybrid HISS; or plain r²SCAN, whose gap is too narrow. The cell has 160 sites, on r²SCAN's lattice, with a shifted 2×2×2 k-mesh and smooth cutoffs centred on 480 eV (HSE06 and HISS) and 510 eV (DD-r²SCAN and r²SCAN). Each charge's start came from a search of many sites, shapes and spins in r²SCAN and HSE06, on an earlier build. HSE06 relaxed those starts. To find two states that a downhill path joins, one charge's structure is then given the other charge and relaxed. Each method relaxed both states at those spins, and followed each along the line through the minima, with closed shells kept unpolarised. Lower electronic states were searched for at both minima's structures, and not at the other points. The points take a looser SCF tolerance than the default, which moved a test's energy by under 0.2 meV. Where the carrier leaves its orbital on the defect, the difference of the two curves is extended as a straight line. Levels have Kumagai and Oba's correction (Phys. Rev. B 89, 195205), and count from that method's own band edges. The ions beyond the cell are added, as a second vibration that a point charge displaces, to the relaxation energies, Huang–Rhys factors, light, barriers and cross-sections. Cross-sections follow Alkauskas, Yan and Van de Walle (Phys. Rev. B 90, 075202), on each method's anharmonic curves. All take HSE06's electron–phonon coupling with the bands within 26 meV of the edge, uncorrected for the cell's charge, and a point charge's Sommerfeld factor at HSE06's harmonic mean mass. That analysis is by our own code. There is no spin–orbit coupling, dispersion term, vibrational entropy or narrowing of the gap by vibrations.", "lab_check": {"result": "This kind missed most of the marks that were set before it was compared with measurements. Only its levels passed. The figures are HSE06's, mostly for Si, Ge and GaN, and no gate oxide or silicon nitride was checked.", "levels": "Passed in HSE06 and DD-r²SCAN, and missed in the other two. 55 of 57 were found, and missed by 0.13 eV on average (10% of the gap), and by up to 0.67. DD-r²SCAN's missed by 0.13, HISS's by 0.18 and r²SCAN's by 0.28. Differences within a host missed by 0.14 eV, which is 90% of their mean size, though those over 0.2 eV had the right sign in 93% of pairs. The only three in oxides (Ga₂O₃ and ZnO) were all about 0.4 eV too shallow (34 to 71% of their depth). HSE06's gaps of GaN and AlN are 8% too narrow, and the other hybrids' 5 to 16% too wide. Oxides' gaps may be further off.", "relaxation_energies": "Missed. 20 were too large by 0.17 eV on average (53% of the measured mean), as an offset and not a factor, and the other hybrids' were larger still. In GaN about 0.07 eV of that comes from how the measured ones are defined. Changes within a host were good to 28%, and those over 0.1 eV had the right sign in 96% of pairs. Ten phonon energies were 37% too low, largely as they leave out the ions beyond the cell.", "light": "Missed. All 16 energies were too low, by 0.45 eV on average (17%; DD-r²SCAN's missed by 12% and HISS's by 11%) and by up to 1.3 in ZnO, though changes over 0.2 eV within a host all had the right sign. Ten widths in GaN were within 11% on average, but their order was unreliable.", "cross_sections": "Missed badly. 30 of 44 got a value. The 16 that release under three times their relaxation energy were off by a median factor of 10, and by up to 10⁵. The other 14 were off by a median factor of about 6,000, and by up to 10¹⁰ or more, nearly all too low, as were all 7 at attractive centres.", "barriers": "Missed. The cross-sections' own had a value for only 11, which missed by 0.02 eV on average, or as much as their size. Of the 16 classical barriers on the curves, 8 were under 0.1 eV, and the rest were 0.12 to 2.3 eV. So a high barrier or a small cross-section here doesn't show that the real capture is slow."}, "known_error": "A random sample, of 69 levels of 25 defects, was repeated in HSE06 in a cell about twice as large, at one k-point. In gaps over 2 eV the levels moved by 0.3% of the gap on average, the relaxation energies by 1.5% of their mean and the barriers by 5% of theirs. In narrower gaps those were 1.3%, 7% and 27%, the last mostly in a few cases. Cross-sections typically moved under twofold, but at worst by over 10⁵ (in Ge). By the later, fuller set of those repeats, about one in nine distances between the minima, and one in seven Huang–Rhys factors, moved by 10% or more. Searching 26 crossings in all coordinates changed their barriers by about 20% of their mean, and lowered 5 by over 0.1 eV. In a small cell, VASP's HSE06 repeated 172 sums of the two relaxation energies to 0.3% of their mean in the wider gaps, and to 0.5% in the narrower. In one more it ended in another electronic state, and was 55% higher. A barrier that rests on an extended curve is rough. Searching 61 defects again, with three times the random moves, found a lower state at 7 of their 183 stable charges (4%).", "definitions": "Q is the mass-weighted distance along the straight line from the higher charge's minimum (x = 0) to the lower's (x = 1). A charge's relaxation energy is its energy at the other's structure above its own minimum. Its phonon energy is from the cell's curvature along Q about that minimum, and its Huang–Rhys factor counts the phonons in its relaxation. A barrier on the curves is the least classical energy at which the two states meet, with the carrier at its band's edge. Tunnelling or a crossing off the line can make a real activation energy far lower, and a repulsive centre's field adds to it. Marcus's is (released − λ)²/4λ, for the mean relaxation energy λ, where the two are within twofold. A capture is inverted if it releases more than the final charge's relaxation energy. Light's energies are vertical ones, between the level and that band's edge. They're given where they lie in the gap and both charges keep the carrier on the defect, and don't show that it glows. A width is at half height, for a Gaussian. It takes one vibration along the line for all those in the cell, and so is narrower than they would give wherever soft and stiff ones both take part. A cross-section is for direct capture by many phonons alone, into one final structure, and is the coefficient over √(3kT/m), with the density-of-states mass. It leaves out capture through excited or hydrogen-like states, other vibrations, Auger capture and light, so a real one can be far larger. The carrier is taken to be in its band, though many oxides trap holes by themselves. A host's atom between the sites, with an empty site beside it, has sometimes just swung aside by about 1 Å, with its bonds whole. A small v is a vacancy.", "band_gap_eV": {"HSE06": 3.14, "DD-r²SCAN": 3.5, "HISS": 3.68, "r²SCAN": 2.61}, "level_above_valence_band_eV": {"HSE06": 1.97, "DD-r²SCAN": 2.06, "HISS": 2.29, "r²SCAN": 1.54}, "distance_between_the_minima_u½Å": {"HSE06": 1.11, "DD-r²SCAN": 1.11, "HISS": 1.26, "r²SCAN": 1.12}, "longest_move_of_an_atom_Å": {"HSE06": 0.12, "DD-r²SCAN": 0.1, "HISS": 0.26, "r²SCAN": 0.11}, "part_of_each_relaxation_energy_from_ions_beyond_the_cell_eV": 0.09, "states": [{"charge": 1, "net_spin_μB": 0, "structure_in_HSE06": "One H lies between the sites, with 2 Si at 1.61 to 1.70 Å. A 4-fold site of C is empty, 1.01 Å from the H.", "relaxation_energy_eV": {"HSE06": 0.44, "DD-r²SCAN": 0.46, "HISS": 0.5, "r²SCAN": 0.43}, "phonon_energy_meV": {"HSE06": 49, "DD-r²SCAN": 49, "HISS": 49, "r²SCAN": 48}, "Huang_Rhys_factor": {"HSE06": 7.9, "DD-r²SCAN": 8.2, "HISS": 9.0, "r²SCAN": 7.9}}, {"charge": 0, "net_spin_μB": 1, "structure_in_HSE06": "One H lies between the sites, with 2 Si at 1.57 to 1.74 Å. A 4-fold site of C is empty, 0.90 Å from the H.", "relaxation_energy_eV": {"HSE06": 0.43, "DD-r²SCAN": 0.44, "HISS": 0.48, "r²SCAN": 0.41}, "phonon_energy_meV": {"HSE06": 49, "DD-r²SCAN": 50, "HISS": 46, "r²SCAN": 47}, "Huang_Rhys_factor": {"HSE06": 7.6, "DD-r²SCAN": 7.8, "HISS": 9.2, "r²SCAN": 7.5}}], "electron_capture": {"reaction": "v_C–H_i(+1) + e⁻ → v_C–H_i(0)", "centre": "attractive", "energy_released_eV": {"HSE06": 1.18, "DD-r²SCAN": 1.44, "HISS": 1.39, "r²SCAN": 1.07}, "barrier_rests_on_an_extended_curve_in": "HSE06 and r²SCAN", "Marcus's_barrier_eV": {"HSE06": 0.32, "DD-r²SCAN": 0.54, "HISS": 0.41, "r²SCAN": 0.25}, "emitted_light_eV": {"HSE06": 0.75, "DD-r²SCAN": 0.99, "HISS": 0.91, "r²SCAN": 0.66}, "its_width_at_0_K_eV": {"HSE06": 0.38, "DD-r²SCAN": 0.39, "HISS": 0.39, "r²SCAN": 0.37}, "absorbed_light_that_frees_the_carrier_eV": {"HSE06": 1.62, "DD-r²SCAN": 1.89, "HISS": 1.89, "r²SCAN": 1.5}, "doubts_on_the_cross_section": "An attractive centre often captures much faster through its hydrogen-like states.", "direct_multiphonon_cross_section_at_300_K_cm²": {"HSE06": 1.8e-17, "DD-r²SCAN": 5.7e-19, "HISS": 1.8e-18, "r²SCAN": 5e-17}, "its_range_among_the_hybrids_in_decades": 1.5, "in_HSE06": {"coupling_eV_per_u½Å": 0.017, "coupling_taken_at": "v_C–H_i(0)", "Sommerfeld_factor_at_300_K": 9.5, "coefficient_at_300_K_cm³_per_s": 3.5e-10, "cross_section_cm²": {"150 K": 2.1e-17, "450 K": 2.4e-17}, "its_activation_energy_near_300_K_eV": 0.01}}, "hole_capture": {"reaction": "v_C–H_i(0) + h⁺ → v_C–H_i(+1)", "centre": "neutral", "energy_released_eV": {"HSE06": 1.97, "DD-r²SCAN": 2.06, "HISS": 2.29, "r²SCAN": 1.54}, "barrier_rests_on_an_extended_curve_in": "HISS", "barrier_on_the_curves_eV": {"HISS": "over 2.5"}, "Marcus's_barrier_eV": {"HSE06": 1.35, "DD-r²SCAN": 1.44, "HISS": 1.66, "r²SCAN": 0.74}, "emitted_light_eV": {"HSE06": 1.52, "DD-r²SCAN": 1.61, "HISS": 1.79, "r²SCAN": 1.11}, "its_width_at_0_K_eV": {"HSE06": 0.39, "DD-r²SCAN": 0.4, "HISS": 0.39, "r²SCAN": 0.39}, "absorbed_light_that_frees_the_carrier_eV": {"HSE06": 2.39, "DD-r²SCAN": 2.51, "HISS": 2.77, "r²SCAN": 1.95}, "doubts_on_the_cross_section": "In HSE06 the capture releases over three times its relaxation energy, where one vibration gives far too little, and other routes usually take over.", "direct_multiphonon_cross_section_at_300_K_cm²": {"HSE06": 1.7e-23, "DD-r²SCAN": 4.9e-24, "HISS": "under 1e-24", "r²SCAN": 2.6e-20}, "in_HSE06": {"coupling_eV_per_u½Å": 0.017, "coupling_taken_at": "v_C–H_i(+1)", "Sommerfeld_factor_at_300_K": 1.0, "coefficient_at_300_K_cm³_per_s": 1.6e-16, "cross_section_cm²": {"150 K": 7.5e-24, "450 K": 6.9e-23}, "its_activation_energy_near_300_K_eV": 0.07}}, "agreement_between_methods": {"the_level_lies": {"in the gap's upper half": "HSE06, DD-r²SCAN, HISS and r²SCAN"}, "the_lower_barrier_on_the_curves_is": {"the electron's": "HSE06, DD-r²SCAN, HISS and r²SCAN"}, "the_electron's_capture_is": {"inverted": "HSE06, DD-r²SCAN, HISS and r²SCAN"}, "the_hole's_capture_is": {"inverted": "HSE06, DD-r²SCAN, HISS and r²SCAN"}, "range_of_λ_among_the_hybrids_as_percent_of_its_mean": 12}, "atoms_in_HSE06": {"orbital_that_takes_the_carrier": "By Löwdin's projections at x = 0.5 and one k-point, which can make like atoms differ, it has 35% on Si2 (mostly p) and 21% on Si1 (mostly p), and 5% on the half of the atoms that is furthest from the defect.", "bonds_and_near_distances_that_change_most_Å_from_+1_to_0": ["Si3–Si4 2.836 → 2.705", "Si3–Si1 3.347 → 3.223", "Si1–Si4 3.350 → 3.226", "Si1–H1 1.614 → 1.572", "Si6–C3 1.948 → 1.906", "Si2–C1 1.835 → 1.875", "Si2–C2 1.835 → 1.874", "Si2–H1 1.699 → 1.737", "Si5–C4 1.915 → 1.878"], "shortest_distances_between_a_vacancy's_neighbours_Å": ["Si–Si 2.84 → 2.71 (3.08 in the perfect crystal)", "Si–Si 3.25 → 3.13 (3.08 in the perfect crystal)", "Si–Si 3.26 → 3.15 (3.08 in the perfect crystal)", "Si–Si 3.27 → 3.25 (3.08 in the perfect crystal)", "Si–Si 3.35 → 3.22 (3.08 in the perfect crystal)", "Si–Si 3.35 → 3.23 (3.08 in the perfect crystal)"], "columns": "atom | place at x = 0, in Å from the defect's middle | move to x = 1, in Å | moments at x = 0 and 1, in μB | Bader charges likewise", "nearest_atoms": ["H1 | -0.34 0.20 -0.32 | 0.09 -0.06 0.04 | 0.00 0.04 | -0.78 -0.78", "Si1 | 0.24 -0.13 -1.79 | 0.05 -0.03 0.06 | 0.00 0.15 | 2.79 2.67", "Si2 | -1.35 0.78 0.92 | 0.06 -0.04 0.05 | 0.00 0.27 | 2.73 2.36", "Si3 | 0.48 -1.91 1.04 | 0.01 0.07 -0.02 | 0.00 0.06 | 2.10 2.07", "Si4 | 1.90 0.54 1.04 | -0.05 -0.05 -0.02 | 0.00 0.06 | 2.10 2.06", "C1 | -1.21 2.50 0.30 | -0.01 -0.01 0.01 | 0.00 0.02 | -2.84 -2.85", "C2 | -2.77 -0.19 0.30 | -0.01 0.01 0.01 | 0.00 0.02 | -2.84 -2.85", "C3 | 1.83 -1.05 -2.14 | 0.04 -0.02 -0.05 | 0.00 0.04 | -2.81 -2.85", "C4 | -1.18 0.68 2.79 | -0.04 0.02 0.08 | 0.00 0.05 | -2.81 -2.85", "Si5 | -2.74 -0.20 3.46 | -0.01 0.01 0.02 | 0.00 0.01 | 2.85 2.86", "Si6 | 1.87 -1.07 -4.09 | 0.01 -0.01 -0.01 | 0.00 0.01 | 2.83 2.85"]}, "curves_in_HSE06": {"columns": "x | Q in u½Å | the cell's energy in eV above its own minimum, of v_C–H_i(+1) | of v_C–H_i(0). Brackets mark a point that the curve leaves out, as one charge's electrons are changing their state there or before it, and a dash one that wasn't obtained.", "points": ["-2.81 | -3.11 | 2.588 | –", "-2.04 | -2.25 | 1.392 | (2.598)", "-1.32 | -1.46 | 0.594 | (1.660)", "-0.63 | -0.70 | 0.138 | 0.867", "0.00 | 0.00 | 0.000 | 0.338", "0.25 | 0.28 | 0.022 | 0.193", "0.50 | 0.55 | 0.088 | 0.087", "0.75 | 0.83 | 0.198 | 0.022", "1.00 | 1.11 | 0.352 | 0.000", "1.63 | 1.80 | 0.941 | 0.146", "2.28 | 2.52 | 1.831 | 0.607", "2.93 | 3.24 | 3.009 | 1.405", "3.61 | 3.99 | 4.515 | 2.601"]}, "host_crystal": {"primitive_cell_Å": ["3.0779 0.0000 0.0000", "-1.5390 2.6655 0.0000", "0.0000 0.0000 10.0772"], "supercell_matrix": [[0, 4, 0], [2, -1, -1], [-5, -2, 0]], "nearest_image_Å": 12.3, "means_over_directions_in_r²SCAN": {"optical_permittivity": 6.64, "static_permittivity": 10.0, "mean_longitudinal_optical_phonon_meV": 121}, "masses_of_one_band_and_valley_in_HSE06": {"electron": {"density_of_states": 0.35, "harmonic_mean": 0.34}, "hole": {"density_of_states": 1.6, "harmonic_mean": 0.68}}}, "run_times": ["HSE06 relaxation and search for lower electronic states in our DFT code, 3 runs (160 atoms): 25 to 35 s each on one H100.", "HSE06 in our DFT code: both charges' relaxations, the points of both curves, and the searches for lower electronic states (160 atoms): 225 s on one H100.", "HSE06 relaxation of the perfect supercell, and band edges in the primitive cell, in our DFT code (160 atoms): 14 s on one H200.", "HSE06 electron–phonon couplings with the band edges in our DFT code (160 atoms): 136 s on one H100.", "DD-r²SCAN in our DFT code: both charges' relaxations, the points of both curves, and the searches for lower electronic states (160 atoms): 274 s on one H100.", "DD-r²SCAN relaxation of the perfect supercell, and band edges in the primitive cell, in our DFT code (160 atoms): 15 s on one H200.", "HISS in our DFT code: both charges' relaxations, the points of both curves, and the searches for lower electronic states (160 atoms): 248 s on one H100.", "HISS relaxation of the perfect supercell, and band edges in the primitive cell, in our DFT code (160 atoms): 38 s on one H200.", "r²SCAN in our DFT code: both charges' relaxations, the points of both curves, and the searches for lower electronic states (160 atoms): 1,215 s on 32 vCPUs (AMD EPYC 9755).", "r²SCAN relaxation of the perfect supercell, and band edges in the primitive cell, in our DFT code (160 atoms): 17 s on 32 vCPUs (AMD EPYC)."]}